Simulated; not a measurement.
{"reaction": "Al(OtBu)3 → Al(OH)(OtBu)2 + Me2C=CH2", "what": "Loss of an alkene from OtBu in tris(tert-butoxo)aluminium, in the gas", "ligands": {"OtBu": "tert-butoxo", "OH": "hydroxo"}, "about": "Each species is calculated as one uncharged molecule in vacuum, in its lowest form found, whatever its form in a real solid, liquid or vapour. Molecules are chosen to fill series, and some have never been made.", "series": ["Loss of an alkene from OtBu in M(OtBu)3, in the gas", "Loss of an alkene from X in AlX3, in the gas", "Loss of an alkene from OtBu in Al(OtBu)Z2, in the gas"], "method": {"program": "The DFT code, in Gaussian basis sets, with all electrons and scalar relativity (X2C).", "structures": "Shapes, conformers and spins were searched with the learned potential OrbMol-v2. The lowest few of each spin were then relaxed in PBE0-D3(BJ), which also gave the harmonic vibrations. That used x2c-TZVPPall on C and H, and the energies' basis on other atoms.", "energies": "Single points on those structures, each with a search for lower electronic states, in x2c-TZVPPall (quadruple zeta from K on) with added diffuse functions, and with no counterpoise correction. Open shells are unrestricted, and so is a singlet where that lowers it. Each species has the spin that is lowest in ωB97M-V, which is the main method. ωB97M(2) is a double hybrid.", "CCSD(T)": "On restricted Hartree–Fock orbitals, in x2c-TZVPPall, plus MP2's change on going to x2c-QZVPPall with added diffuse functions. Hf to Hg instead have cc-pwCVTZ-PP and cc-pwCVQZ-PP, with core potentials. The valence is correlated, with any shells just under it, and the rest is frozen. It isn't extrapolated to a complete basis.", "thermal_terms": "An ideal gas at 1 bar, of rigid rotors with PBE0-D3(BJ)'s unscaled harmonic vibrations. The entropy of modes under about 100 cm⁻¹ is damped by Grimme's formula. Only one conformer counts, so entropies and free energies of floppy molecules are rough. All the methods share these terms, and the spin–orbit shift.", "charges_and_bond_orders": "Intrinsic charges and spin populations come from the DFT code's own form of intrinsic atomic orbitals, and bond orders are Wiberg–Mayer indices in similar orbitals.", "spin_orbit_coupling": "Only degenerate radicals' first-order lowering is counted, from their PBE0 orbitals, or for a free atom from the DFT code's built-in PBE atom."}, "check_against_measurements": "This kind of step is unchecked, as the check had no such case. On 16 measured enthalpies of reductive elimination (of H2, CH4, SiH4 or a halogen, mostly from groups 13 and 14), ωB97M-V is off by a mean of 11 kJ/mol (3.7%), and passes the marks that were set beforehand.", "check_of_the_search": "Of 139 random reactions that were searched again, with 2.5 times the effort and other random starts, 0 of 263 species and 2 of 32 saddles came out over 4 kJ/mol lower. The largest fall in a barrier was 41 kJ/mol (13%). The reaction enthalpies moved by a mean of 0.1 kJ/mol (0.04%). That leaves out 1 whose repeat hadn't ended.", "products_less_reactants": {"enthalpy_at_298_K_kJ_per_mol": {"ωB97M-V": 63.5, "PBE0-D3(BJ)": 66.9, "r²SCAN-D4": 64.2, "ωB97M(2)": 64.0, "CCSD(T)": 59.3}, "agreement": "The 5 values agree on its sign. They span 8 kJ/mol, or 12% of ωB97M-V's.", "its_parts_kJ_per_mol": {"ωB97M-V electronic energy": 73.3, "spin–orbit shift": 0.0, "PBE0-D3(BJ) zero-point energy": -11.5, "heating to 298 K": 1.8}, "PBE0-D3(BJ)_entropy_at_298_K_J_per_mol_K": 198, "ωB97M-V_Gibbs_energy_at_1_bar_kJ_per_mol": {"298 K": 5, "500 K": -38, "700 K": -81}, "D3(BJ)_dispersion's_part_of_PBE0's_value_kJ_per_mol": 16.6}, "barrier": {"path": "One step, in the reactant's spin, in which a hydrogen moves from the alkyl group's second carbon to the ligand's donor atom, whose bond to that group breaks. No other mechanism was searched, and one may be faster.", "search": "It's the lowest found in 48 tries with the learned potential OrbMol-v2, refined in PBE0-D3(BJ). Only the potential's own saddle, which lies close by, was followed downhill to both sides.", "check_against_measurements": "This kind of step is unchecked, as the check had no such case. A check on 9 measured activation energies (of β-hydride elimination from alkyls of B, Al and Ga, and of the decay of SiH4, Si2H6 and GeH4) missed its marks, as only 5 gave a saddle in PBE0. With ωB97M-V added for such saddles, 9 of the same cases give one, and ωB97M-V is off by a mean of 10 kJ/mol (6.3%), and most on Si2H6, whose saddle lies under its products. Its changes between like molecules are 83% off, and too few are clear for a verdict.", "from_the_separate_reactants_to_the_saddle_without_tunnelling": {"enthalpy_at_298_K_kJ_per_mol": {"ωB97M-V": 249.2, "PBE0-D3(BJ)": 242.6, "r²SCAN-D4": 226.4, "ωB97M(2)": 250.8, "CCSD(T)": 257.1}, "agreement": "The 5 values agree on its sign. They span 31 kJ/mol, or 12% of ωB97M-V's.", "its_parts_kJ_per_mol": {"ωB97M-V electronic energy": 268.2, "spin–orbit shift": 0.0, "PBE0-D3(BJ) zero-point energy": -19.8, "heating to 298 K": 0.8}, "PBE0-D3(BJ)_entropy_at_298_K_J_per_mol_K": 18, "ωB97M-V_Gibbs_energy_at_1_bar_kJ_per_mol": {"298 K": 244, "500 K": 241, "700 K": 237}, "D3(BJ)_dispersion's_part_of_PBE0's_value_kJ_per_mol": -0.6}, "saddle_in_PBE0-D3(BJ)": {"imaginary_wavenumber_cm⁻¹": 1628, "breaking": [{"bond": "C–H", "length_Å": 1.282, "order": 0.49}, {"bond": "O–C", "length_Å": 2.112, "order": 0.29}], "forming": [{"bond": "O–H", "length_Å": 1.362, "order": 0.28}], "moving_hydrogen's_intrinsic_charge_e": 0.34, "centre's_intrinsic_charge_e": 1.37, "atoms_Å": "Al 0.000 0.000 0.000; C -0.902 -2.067 -2.509; C 0.438 -2.185 -1.793; C 0.788 -3.648 -1.566; C 1.529 -1.499 -2.606; O 0.347 -1.580 -0.519; H -1.157 -1.015 -2.657; H -0.874 -2.555 -3.485; H -1.687 -2.538 -1.913; H 0.015 -4.130 -0.964; H 1.738 -3.728 -1.033; H 0.876 -4.186 -2.513; H 2.484 -1.563 -2.079; H 1.646 -1.967 -3.585; H 1.280 -0.446 -2.755; C -0.679 -2.116 2.902; C 0.416 -1.158 3.195; C 0.218 -0.100 4.109; C 1.787 -1.545 2.778; O 0.016 0.230 1.655; H -1.654 -1.649 3.020; H -0.584 -2.539 1.903; H -0.602 -2.931 3.633; H -0.702 -0.095 4.683; H 1.092 0.320 4.593; H 0.023 0.497 2.991; H 2.144 -2.296 3.494; H 1.793 -1.988 1.783; H 2.466 -0.696 2.815; C 0.502 3.276 -0.467; C -0.637 2.524 -1.144; C -0.815 3.007 -2.575; C -1.929 2.709 -0.357; O -0.319 1.148 -1.208; H 0.637 2.915 0.555; H 0.301 4.349 -0.428; H 1.432 3.120 -1.018; H -1.616 2.448 -3.062; H 0.105 2.850 -3.141; H -1.065 4.070 -2.605; H -1.802 2.345 0.666; H -2.220 3.760 -0.313; H -2.738 2.147 -0.829"}}, "rates": {"method": "Transition-state theory for this one path, with no tunnelling or recrossing. It's capped where the step or its reverse would outrun the collisions of hard spheres 5 Å across. It's the forward rate alone, in the high-pressure limit, so a small molecule at a reactor's pressure can be far slower, and a surface far faster. The rates aren't checked against measurements, and an error of 10 kJ/mol changes one 8-fold at 300 °C. The methods share their entropies, whose error can be tenfold too, and isn't in the spread.", "200 °C": {"log10_of_the_rate_per_s": {"ωB97M-V": -13.6, "PBE0-D3(BJ)": -12.9, "r²SCAN-D4": -11.1, "ωB97M(2)": -13.8, "CCSD(T)": -14.5}, "spread_across_methods_in_powers_of_ten": 3.4, "in_ωB97M-V": {"set_by": "the saddle", "ΔH_kJ_per_mol": 250, "log10_of_the_prefactor_of_exp(−ΔH/RT)_per_s": 14.0}}, "300 °C": {"log10_of_the_rate_per_s": {"ωB97M-V": -8.7, "PBE0-D3(BJ)": -8.1, "r²SCAN-D4": -6.6, "ωB97M(2)": -8.9, "CCSD(T)": -9.4}, "spread_across_methods_in_powers_of_ten": 2.8, "in_ωB97M-V": {"set_by": "the saddle", "ΔH_kJ_per_mol": 250, "log10_of_the_prefactor_of_exp(−ΔH/RT)_per_s": 14.0}}, "400 °C": {"log10_of_the_rate_per_s": {"ωB97M-V": -5.3, "PBE0-D3(BJ)": -4.8, "r²SCAN-D4": -3.5, "ωB97M(2)": -5.4, "CCSD(T)": -5.9}, "spread_across_methods_in_powers_of_ten": 2.4, "in_ωB97M-V": {"set_by": "the saddle", "ΔH_kJ_per_mol": 250, "log10_of_the_prefactor_of_exp(−ΔH/RT)_per_s": 14.1}}}, "species": [{"species": "Al(OtBu)3", "name": "tris(tert-butoxo)aluminium", "formula": "C12H27AlO3", "spin": "singlet", "starts_relaxed": {"by the learned potential": 48, "by DFT, until clearly higher": 2}, "in_PBE0-D3(BJ)": {"bonds_to_the_centre": [{"ligand": "OtBu", "count": 3, "distances_Å": {"Al–O": 1.683}, "bond_order": 0.8, "relaxed_force_constant_N_per_m": 408, "ligand's_intrinsic_charge_e": -0.47}], "angles_degrees": {"O–Al–O": [120]}, "centre's_charge_e": {"intrinsic": 1.41, "Bader": 2.52}, "dipole_moment_D": 0.0, "highest_filled_level_eV": -7.75, "orbital_gap_eV": 7.31, "zero_point_energy_kJ_per_mol": 994.2, "entropy_at_298_K_J_per_mol_K": 619, "strongest_harmonic_infrared_bands_[cm⁻¹,km/mol]": [[1093, 725], [1230, 557], [1389, 134], [3124, 130], [3133, 275]], "atoms_Å": "Al 0.000 0.000 0.000; C 0.103 -1.976 -2.724; C 1.263 -1.874 -1.743; C 1.874 -3.244 -1.495; C 2.317 -0.908 -2.268; O 0.781 -1.406 -0.495; H -0.341 -0.992 -2.888; H 0.436 -2.366 -3.688; H -0.663 -2.646 -2.330; H 1.120 -3.924 -1.093; H 2.686 -3.168 -0.771; H 2.269 -3.671 -2.418; H 3.132 -0.815 -1.549; H 2.733 -1.257 -3.215; H 1.877 0.079 -2.431; C 1.200 -0.850 3.029; C -0.281 -0.599 2.776; C -1.014 -1.919 2.575; C -0.893 0.180 3.930; O -0.428 0.200 1.615; H 1.639 -1.397 2.191; H 1.727 0.100 3.143; H 1.351 -1.437 3.937; H -0.947 -2.546 3.465; H -2.069 -1.733 2.364; H -0.579 -2.468 1.736; H -0.816 -0.377 4.865; H -0.381 1.136 4.051; H -1.947 0.380 3.729; C -2.407 2.293 -0.533; C -0.980 2.473 -1.033; C -0.193 3.360 -0.078; C -0.976 3.064 -2.434; O -0.351 1.206 -1.120; H -2.959 1.633 -1.205; H -2.931 3.249 -0.485; H -2.404 1.854 0.468; H 0.838 3.463 -0.424; H -0.185 2.924 0.924; H -0.633 4.357 -0.013; H -1.519 2.410 -3.119; H -1.449 4.049 -2.446; H 0.048 3.166 -2.796"}}, {"species": "Al(OH)(OtBu)2", "name": "bis(tert-butoxo)(hydroxo)aluminium", "formula": "C8H19AlO3", "spin": "singlet", "starts_relaxed": {"by the learned potential": 40, "by DFT, until clearly higher": 2}, "in_PBE0-D3(BJ)": {"bonds_to_the_centre": [{"ligand": "OH", "count": 1, "distances_Å": {"Al–O": 1.693}, "bond_order": 0.8, "relaxed_force_constant_N_per_m": 406, "ligand's_intrinsic_charge_e": -0.5}, {"ligand": "OtBu", "count": 2, "distances_Å": {"Al–O": 1.681}, "bond_order": 0.8, "relaxed_force_constant_N_per_m": 416, "ligand's_intrinsic_charge_e": -0.47}], "angles_degrees": {"O–Al–O": [119, 120, 121]}, "centre's_charge_e": {"intrinsic": 1.45, "Bader": 2.52}, "dipole_moment_D": 0.33, "highest_filled_level_eV": -7.79, "orbital_gap_eV": 7.21, "zero_point_energy_kJ_per_mol": 699.4, "entropy_at_298_K_J_per_mol_K": 527, "strongest_harmonic_infrared_bands_[cm⁻¹,km/mol]": [[353, 99], [651, 168], [1097, 402], [1230, 282], [3134, 180]], "atoms_Å": "Al 0.000 0.000 0.000; O 0.787 0.413 -1.441; H 0.770 -0.158 -2.206; C -0.685 -2.339 2.321; C -1.588 -2.085 1.121; C -2.754 -1.189 1.518; C -2.098 -3.400 0.551; O -0.839 -1.453 0.097; H 0.165 -2.957 2.026; H -0.310 -1.393 2.719; H -1.224 -2.855 3.117; H -2.383 -0.240 1.915; H -3.370 -1.662 2.285; H -3.383 -0.985 0.650; H -2.723 -3.212 -0.323; H -2.688 -3.945 1.290; H -1.259 -4.026 0.244; C 0.313 2.681 2.998; C 0.663 2.301 1.567; C 0.103 3.326 0.591; C 2.172 2.181 1.402; O 0.064 1.042 1.318; H -0.770 2.738 3.116; H 0.744 3.648 3.264; H 0.694 1.928 3.690; H -0.982 3.387 0.692; H 0.344 3.044 -0.437; H 0.520 4.318 0.779; H 2.565 1.424 2.083; H 2.420 1.894 0.377; H 2.669 3.128 1.620"}}, {"species": "Me2C=CH2", "name": "isobutene", "formula": "C4H8", "smiles": "C=C(C)C", "spin": "singlet"}], "run_times": ["search over shapes, conformers and spins, with the learned potential OrbMol-v2, 3 runs (12 to 43 atoms): 18 to 480 s each on 4 vCPUs (AMD EPYC, Intel Xeon).", "PBE0-D3(BJ) relaxations and vibrations, in the DFT code, 2 runs (31 to 43 atoms): 275 to 514 s each on 16 vCPUs (AMD EPYC, Intel Xeon).", "single points in four functionals, with PBE0's charges and bond orders, in the DFT code, 3 runs (31 to 43 atoms): 148 to 395 s each on 16 vCPUs (AMD EPYC, Intel Xeon).", "PBE0-D3(BJ) relaxations and vibrations, in the DFT code (12 atoms): 16 s on 4 vCPUs (AMD EPYC).", "single points in four functionals, with PBE0's charges and bond orders, in the DFT code (12 atoms): 53 s on 4 vCPUs (AMD EPYC).", "CCSD(T) in a triple-zeta basis, and MP2 in a quadruple-zeta one, in the DFT code, 3 runs (31 to 43 atoms): 45 to 119 s each on one H200.", "CCSD(T) in a triple-zeta basis, and MP2 in a quadruple-zeta one, in the DFT code (12 atoms): 16 s on 8 vCPUs (AMD EPYC).", "search for the saddle point, with the learned potential OrbMol-v2 (43 atoms): 2,164 s on 4 vCPUs (AMD EPYC).", "PBE0-D3(BJ) saddle search and vibrations, in the DFT code (43 atoms): 575 s on 16 vCPUs (Intel Xeon)."]}